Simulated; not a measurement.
{"formula": "Mg2Rh3Sn2", "space_group": "R3m", "property": "Mössbauer parameters", "of": {"nucleus": "119Sn"}, "method": {"name": "r²SCAN", "program": "dft", "known_error": "In our tests its isomer shifts missed 27 measured ones by 0.12 mm/s on average, and its splittings were typically a quarter off, and too large for tin(II)."}, "notes": ["The parameters are for atoms at rest. Velocities are for the γ ray of 23.87 keV. The splitting has the sign of eQVzz, for the excited level's tabulated quadrupole moment Q of −132 mb (Stone, IAEA, INDC(NDS)-0833, 2021). A site's number counts its element's sites in the structure's order.", "The isomer shift is against CaSnO₃ or SnO₂, from the density at the nucleus by a straight line that is fitted to the measured shifts of 27 sites. How well it ranks similar crystals hasn't been tested.", "Spin–orbit coupling is left out, which can move the gradients at and beside Sn. In our tests it moved some heavy elements' by next to nothing, and Bi's in Bi₂Se₃ by over half."], "values": {"sites": {"Sn1": {"isomer_shift_mm_per_s": 1.42, "quadrupole_splitting_mm_per_s": -0.8, "Vzz_1e21_V_per_m2": 9.65, "asymmetry": 0, "Vzz_axis": "along c (towards a neighbouring Rh)"}, "Sn2": {"isomer_shift_mm_per_s": 1.53, "quadrupole_splitting_mm_per_s": 0.75, "Vzz_1e21_V_per_m2": -9.08, "asymmetry": 0, "Vzz_axis": "along c (towards a neighbouring Rh)"}}, "mean_isomer_shift_mm_per_s": 1.48}, "structure": {"cell": {"a": 4.432, "c": 21.458}, "sites": [["Mg", "3a", 0, 0, 0], ["Mg", "3a", 0, 0, 0.489], ["Rh", "3a", 0, 0, 0.1243], ["Rh", "3a", 0, 0, 0.616], ["Rh", "3a", 0, 0, 0.8713], ["Sn", "3a", 0, 0, 0.2496], ["Sn", "3a", 0, 0, 0.7431]], "relaxed_in": "r²SCAN", "starting_structure": "a calculated one from the Open Quantum Materials Database"}, "ground_state": {"method": "r²SCAN", "program": "dft", "energy_above_hull_meV_per_atom": 0, "magnetic_order": "none"}, "notes_on_the_results": {"notes": ["By Löwdin's projections, Sn1's valence shell holds 1.41 s and 2.97 p electrons, of which the p orbital along the axis of Vzz holds 0.93 electrons, and the two across it 1.02 each on average; Sn2's valence shell holds 1.49 s and 3.14 p electrons, of which the p orbital along the axis of Vzz holds 1.10 electrons, and the two across it 1.02 each on average. These counts move charge from anions to cations, so they compare only between sites with like neighbours, and to about 0.03 electron. In our tests an imbalance of under 0.2 electron followed the gradient poorly. In a few test crystals an s electron was worth about +3.6 mm/s of shift, and a p electron −0.4."]}, "run_times": {"this_property": ["r²SCAN single point with electric field gradients (7 atoms, 4,000 k-points): 17 s on 16 vCPUs (AMD EPYC).", "r²SCAN single point with electric field gradients (7 atoms, 1,568 k-points): 34 s on 4 vCPUs (AMD EPYC).", "r²SCAN single point (7 atoms, 864 k-points): 32 s on 4 vCPUs (AMD EPYC).", "Together these used 8.9 vCPU-minutes."]}}